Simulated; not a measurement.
{"formula": "Y2Zn2Te", "space_group": "R-3m", "property": "Bader charges", "method": {"name": "r²SCAN, with Bader's analysis of the density", "program": "our DFT code", "known_error": "In our tests on over 100 crystals, our DFT code's and VASP's mean charges of an element differed by 0.01 e in the median, and by about 0.3 e at most, in perchlorates, where our DFT code's match a calculation with all the electrons."}, "notes": ["A Bader charge is not an oxidation state: in a salt it's usually smaller, and in an alloy it also counts how the atoms share the space.", "Our own script averages the atoms' charges, and gives any maximum of the density on a bond between two like atoms of a non-metal or metalloid to those atoms.", "Electrons between the atoms, as in an electride, count as an atom's unless the density has a maximum there.", "The values leave out spin–orbit coupling."], "values": {"mean_charges_e": {"Y": 1.7, "Zn": -0.96, "Te": -1.47}, "mean_basin_volumes_Å3": {"Y": 17.1, "Zn": 22.8, "Te": 41.3}}, "structure": {"cell": {"a": 4.242, "c": 23.32}, "sites": [["Y", "6c", 0, 0, 0.4177], ["Zn", "6c", 0, 0, 0.1698], ["Te", "3a", 0, 0, 0]], "relaxed_in": "r²SCAN", "starting_structure": "a calculated one from the Alexandria database"}, "ground_state": {"method": "r²SCAN", "program": "our DFT code", "energy_above_hull_meV_per_atom": 5, "magnetic_order": "none"}, "run_times": {"this_property": ["Our DFT code, r²SCAN single point with Bader charges (5 atoms, 864 k-points): 16 s on 4 vCPUs (AMD EPYC)."]}}